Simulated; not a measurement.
{"film": "amorphous In–Ga–Zn oxide (In:Ga:Zn = 2:1:2)", "defect": "one added H", "method": "Plane-wave PAW DFT in VASP 6.6.1, with the potentials In_d, Ga_d_GW, Zn, O and H, at 450 eV, in a periodic amorphous cell of about 72 metal atoms, made self-consistent at the one k-point (¼, ¼, ¼). Each run begins with a rough one in PBEsol, which in a charged cell gives a BRMIX warning, as it starts from neutral atoms. Every run is a single point at a structure that r²SCAN relaxed in our DFT code, in a cell that a learned potential had quenched. A defect's structure is a minimum from a search about one site. It needn't be the lowest there, nor its charge the stable one. The cell has one defect for about 100 O, and a uniform background cancels any charge. Its O are matched to the perfect film's by the least movement, which also names any vacant site, and a distance from the defect is from the nearest of that site and its H. r²SCAN and LAK are meta-GGAs, and HSE06 is a screened hybrid. A quadrupole coupling, as NMR sees it, is C_Q = eQV_zz/h, where V_zz is the largest principal value in size of the electric field gradient at the nucleus, with the atoms at rest and no spin. η is that tensor's asymmetry, from 0 to 1, and near 1 the sign of C_Q means little. Q is 2.85783 for ²H, −25.58 for ¹⁷O, 772 for ¹¹⁵In, 107 for ⁷¹Ga and 122 for ⁶⁷Zn, in mb (Pyykkö, Mol. Phys. 116, 1328, 2018), the last good to 8%. The cores are frozen, so their polarisation is left out. The atoms described are any H, any hydroxyl's O, the nearest metal to any H on metal and, where electrons are trapped, the nearby metal or pair of metals whose spheres gain most s electrons in r²SCAN. Beside an H, those must also match the metals that hold the electrons in our DFT code. If that leaves no O or no metal, the most changed one is added, which is that within 4 Å whose 1s level the defect moves most, up or down. In, Ga and Zn count as bonded to O within 2.65, 2.35 and 2.5 Å, and to H within 2.45, 2.2 and 2.25, and H to O within 1.3.", "film's_making": "The film is modelled by 7 cubic, periodic and stoichiometric cells of 161 atoms, with no surface and no hydrogen of their own. A learned potential cooled each from a melt, at 10 K/ps from 1,900 to 700 K, at no pressure. 1 more of this film's cells was dropped for beginning to crystallise. r²SCAN relaxed the cells to zero pressure, though a cube keeps a shear stress of about 1 GPa, and aged them: it put a vacancy (neutral, and +2) or a proton at each O, or a hydride beside each metal atom, relaxed, undid that and relaxed again, and kept any form that was over 0.04 eV lower with no O–O or metal–metal bond. A wider search can still find lower ones. A sputtered or ALD film isn't made so, and its structure may differ.", "known_errors": "Against PySCF's r²SCAN with all electrons in 11 small molecules, the gradients at In, Ga and Zn were on average 10 to 12% too small with the usual potentials, and 2 to 4% with semicore ones, which free the next s and p shells. With either they were about 4% too small at O, and 3% too large at H. In four cells of amorphous InGaZnO₄, semicore potentials raised In's by 10%, Ga's by 9% and Zn's by 4%. No value here is corrected for that. In five defects' cells with the usual potentials, a cutoff of 600 eV or four k-points moved an element's in r²SCAN by under 1% on average. No larger cell was tried, and no second code has repeated a film.", "lab_check": "Against seven measured couplings of Zn, Ga and O in crystalline oxides and hydroxides, r²SCAN's median miss was 20%, which misses our bar of 15%, LAK's 20% and HSE06's 18%. r²SCAN's were 20 to 26% too small at three Ga, 43% at the one Zn, and up to 17% too large at three O. With semicore potentials, which we tried afterwards, its median miss was 18%. We found none at In or H, or in a film.", "series": "Quadrupole couplings: added H atoms in amorphous In–Ga–Zn oxide (In:Ga:Zn = 2:1:2)", "cell": {"name": "cell 5, site 159", "atoms_with_no_defect": "In28 Ga14 Zn28 O91", "side_Å": 12.76, "film's_density_g/cm³": 6.03}, "charge": "−1", "hydrogen_is": "H on metal", "atoms_within_4_Å_of_the_defect_or_described_below,_by_their_numbers_in_this_cell,_xyz_in_Å": "H 161: 0.00 0.00 0.00; Zn 49: -0.80 -0.32 -1.43; Zn 64: 0.38 -1.51 0.64; O 150: -2.16 0.74 1.16; O 159: 0.24 -2.10 -1.57; O 158: 0.57 -0.67 2.58; O 116: 1.92 1.78 0.80; O 96: -0.14 1.03 -2.71; O 95: 2.35 -1.73 0.39; O 120: -1.99 -2.33 0.23; O 99: -2.79 0.06 -1.43; In 21: -1.24 0.32 2.90; In 8: 3.22 0.18 0.23; Zn 55: 2.24 -2.18 -1.58; In 3: -3.41 -0.76 0.44; Zn 57: -0.62 2.83 -2.08; O 144: 3.09 -0.21 -1.83; O 110: 0.20 -3.31 1.53; Ga 41: 1.29 3.48 0.47; In 27: -2.38 2.75 0.86; In 26: 2.00 1.27 2.90; O 136: -0.36 3.67 1.30; In 17: 1.89 0.57 -3.38", "about_this_form": ["This form came from a search for H on metal, which usually isn't the lowest at this charge: in r²SCAN a hydroxyl beside a metal–metal bond is often lower."], "nuclei": [{"nucleus": "²H of atom 161", "is": "an H on metal", "neighbours_(and_how_many_O_each_metal_has)": "Zn at 1.67 Å (3 O), Zn at 1.68 Å (4 O); nearest O at 2.56 and 2.63 Å", "C_Q_MHz": {"r²SCAN": 0.044, "LAK": 0.045, "HSE06": 0.046}, "η": {"r²SCAN": 0.94, "LAK": 0.93, "HSE06": 0.94}}, {"nucleus": "¹⁷O of atom 159", "is": "the most changed O within 4 Å", "neighbours_(and_how_many_O_each_metal_has)": "Ga at 1.84 Å (4 O), Zn at 2.00 Å (4 O), Zn at 2.07 Å (3 O), Zn at 2.28 Å (4 O)", "from_the_defect_Å": 2.63, "in_the_perfect_film": "Ga at 1.90 Å (5 O), Zn at 2.05 Å (4 O), Zn at 2.05 Å (5 O), Zn at 2.05 Å (4 O)", "moved_from_there_Å": 0.23, "in_the_perfect_film_in_r²SCAN": {"C_Q_MHz": 3.04, "η": 0.82}, "C_Q_MHz": {"r²SCAN": 4.11, "LAK": 3.94, "HSE06": 4.23}, "η": {"r²SCAN": 0.79, "LAK": 0.78, "HSE06": 0.82}}, {"nucleus": "⁶⁷Zn of atom 49", "is": "the nearest metal to an H on metal", "neighbours": "O at 1.98, 2.02 and 2.07 Å; H at 1.67 Å; nearest metal Zn at 2.66 Å", "from_the_defect_Å": 1.67, "in_the_perfect_film": "O at 1.94, 1.96, 2.02 and 2.05 Å; nearest metal Ga at 2.85 Å", "moved_from_there_Å": 0.67, "in_the_perfect_film_in_r²SCAN": {"C_Q_MHz": 24.9, "η": 0.2}, "C_Q_MHz": {"r²SCAN": -12.6, "LAK": -12.9, "HSE06": -13.2}, "η": {"r²SCAN": 0.7, "LAK": 0.69, "HSE06": 0.62}}], "other_atoms_within_4_Å": {"columns": "the atom (and its neighbours), its distance from the defect in Å, C_Q in MHz in the perfect film in r²SCAN, the same here in r²SCAN, LAK and HSE06, and η here in r²SCAN", "rows": ["Zn 64 (4 O and 1 H, was 5 O) 1.68 16.9 -17.6 -18.4 -19.0 0.19", "O 150 (In3) 2.56 2.32 5.70 5.29 5.99 0.14", "O 158 (In2Zn2, was InZn2) 2.72 -2.19 -1.98 -1.95 -2.12 0.87", "O 116 (In2Ga) 2.74 5.57 6.09 5.67 6.35 0.55", "O 96 (InZn3) 2.91 2.92 -2.85 -2.69 -3.04 0.52", "O 95 (InZn3) 2.95 2.02 2.22 2.12 2.32 0.25", "O 120 (In2Ga, was In2GaZn) 3.07 2.45 2.34 2.19 2.40 0.32", "O 99 (In2Zn2) 3.14 -1.57 1.56 1.48 1.65 0.80", "In 21 (5 O) 3.17 -246 308 306 323 0.38", "In 8 (5 O) 3.23 -206 -210 -209 -222 0.29", "Zn 55 (4 O) 3.50 -20.4 21.0 21.5 21.4 0.81", "In 3 (6 O, was 7 O) 3.52 -96 -194 -192 -204 0.48", "Zn 57 (4 O) 3.57 19.5 22.0 22.5 22.5 0.50", "O 144 (In3Zn) 3.60 -2.58 -2.60 -2.34 -2.84 0.23", "O 110 (GaZn3) 3.65 3.14 -2.97 -2.85 -3.09 0.95", "Ga 41 (4 O) 3.74 17.4 17.7 17.7 18.4 0.31", "In 27 (6 O) 3.74 230 283 281 295 0.81", "In 26 (6 O, was 5 O) 3.75 -309 -239 -238 -251 0.82", "O 136 (In2GaZn) 3.91 -3.48 -3.66 -3.48 -3.83 0.58", "In 17 (5 O) 3.91 126 108 108 114 0.56"]}, "run_times": ["r²SCAN ground state, with core levels and field gradients, in VASP, 2 runs (161 to 162 atoms): 564 to 671 s each on 16 vCPUs (AMD EPYC).", "LAK ground state, with core levels and field gradients, in VASP (162 atoms): 796 s on 16 vCPUs (AMD EPYC).", "HSE06 ground state, with core levels and field gradients, in VASP (162 atoms): 2,977 s on 16 vCPUs (AMD EPYC)."]}